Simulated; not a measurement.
{"formula": "Cs3As", "space_group": "P6_3cm", "property": "the gap, split-off energies, and Rashba and valley splittings of an insulator", "method": {"name": "a study of the band edges with spin–orbit coupling, starting from the crystal as relaxed in r²SCAN+rVV10", "program": "dft", "settings": {"functional": "r2SCAN"}, "run_in": "r²SCAN with spin–orbit coupling", "as_run": ["The DFT code calculated the crystal again in r²SCAN with spin–orbit coupling, self-consistently and with no atom moved."], "in_general": "The DFT code finds the band edges self-consistently with spin–orbit coupling, on the ground state's structure. A Rashba or other linear coefficient is half the slope at which the spins' branches part, from where time reversal joins them. In r²SCAN, split-off energies lie typically 5% under the measurements in Carrier and Wei (arXiv:cond-mat/0403409). One giant Rashba splitting matches Sakano's photoemission (arXiv:1205.3005). The gaps are too narrow. The DFT code gives the levels and spins. Our own scripts take their differences and slopes, and take the crystal field out of a split-off energy by Hopfield's model."}, "notes": ["The DFT code calculated the crystal again in r²SCAN with spin–orbit coupling, self-consistently and with no atom moved."], "values": {"band_gap_with_spin–orbit_coupling_in_r²SCAN_in_eV": 0.43, "split-off_energy_of_the_valence_edge_in_r²SCAN_in_eV": null, "spin_splitting_at_the_valence_edge_in_r²SCAN_in_meV": 0, "linear_coefficient_of_the_valence_edge's_spin_splitting_in_r²SCAN_in_eV_Å": null, "share_of_Rashba's_pattern_in_the_valence_edge's_spins_in_r²SCAN_in_%": null, "share_of_the_valence_edge's_spins_on_one_axis_in_r²SCAN_in_%": null, "overall_share_of_the_valence_edge's_spins_on_one_axis_in_r²SCAN_in_%": null, "split-off_energy_of_the_conduction_edge_in_r²SCAN_in_eV": null, "spin_splitting_at_the_conduction_edge_in_r²SCAN_in_meV": 0, "linear_coefficient_of_the_conduction_edge's_spin_splitting_in_r²SCAN_in_eV_Å": 0.04, "share_of_Rashba's_pattern_in_the_conduction_edge's_spins_in_r²SCAN_in_%": 0, "share_of_the_conduction_edge's_spins_on_one_axis_in_r²SCAN_in_%": null, "overall_share_of_the_conduction_edge's_spins_on_one_axis_in_r²SCAN_in_%": null, "valley_splitting_of_the_valence_edge_in_r²SCAN_in_meV": 0}, "structure": {"cell": {"a": 10.652, "c": 11.097}, "sites": [["Cs", "2a", 0, 0, 0], ["Cs", "4b", "1/3", "2/3", 0.1554], ["Cs", "6c", 0.29, 0, 0.2556], ["Cs", "6c", 0.3705, 0, 0.926], ["As", "6c", 0.3271, 0, 0.5894]], "relaxed_in": "r²SCAN+rVV10", "starting_structure": "a measured one from the Crystallography Open Database"}, "notes_on_the_results": {"notes": ["Band gap with the coupling: 0.43 eV, indirect, from a point near k = (0, 0, 0.33) to Γ, against 0.45 eV without it. At the conduction edge's k-point the direct gap is only 20 meV wider. Here k is in the reciprocal axes of the conventional cell.", "Without the coupling, neither edge is a threefold level that lies clear of the other bands, so no split-off energy is given.", "Spins at the valence edge: the band's two branches lie within 1 meV of each other. The edge lies 0.094 Å⁻¹ from A, where time reversal makes them meet, and 5.6 meV higher than the band there. That is more than the splitting, so the edge has been moved by something else, and no linear coefficient describes it.", "Spins at the conduction edge: the band's two branches lie within 1 meV of each other. Near Γ they have no splitting that is linear in k, or one with a coefficient under 0.05 eV Å. The fit gives about 0.036, which is too small for this tool to resolve."]}, "run_times": {"this_calculation": ["r²SCAN single point (24 atoms, 18 k-points): 66 s on 4 vCPUs (Intel Xeon).", "r²SCAN single point (24 atoms, 4×4×4 k-mesh): 15 s on 16 vCPUs (AMD EPYC).", "r²SCAN single point with band energies, 2 runs (24 atoms, 3×3×3 k-mesh): 20 s (bands at 19 k-points) and 31 s (bands at 40 k-points) on 16 vCPUs (AMD EPYC).", "r²SCAN+SOC single point with band energies (24 atoms, 3×3×3 k-mesh, with a search for the band edges over many further k-points): 2.0 min on 16 vCPUs (AMD EPYC).", "Together these used 54 vCPU-minutes."]}}